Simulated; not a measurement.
{"formula": "FrCoF4", "space_group": "P-1", "property": "refractive index and optical absorption", "method": {"name": "r²SCAN+U by independent particles, moved to HSE06's gap, without excitons, local fields, phonons or spin–orbit coupling", "program": "dft", "known_error": "We have no test on magnets, and in our tests on 54 other crystals with direct gaps over 1.2 eV, it missed the refractive index measured below the gap by 3% on average."}, "notes": ["In a magnet one shift for all transitions is crude, and those within an ion's own shell, which colour many such crystals, are missing.", "The onsets share the error of HSE06's gap. In our tests on 44 magnetic insulators of 3d metals, HSE06 missed the measured gap, mostly an edge of absorption, by 0.7 eV on average, and was usually too wide.", "The remaining notes are on the crystal's structure and ground state.", "Nearly all the compounds of Fr from which the hull is built are copies of like elements' compounds, so a missing competing phase is likelier than usual.", "In our tests on five chlorides and bromides, the gap in r²SCAN with a U was up to 1.5 eV too narrow. We have tested no fluoride, whose gap may be several eV too narrow.", "r²SCAN+U can choose the wrong magnetic order, or give one to a crystal that really has none."], "caution": "The crystal's structure or ground state is in some doubt; see the notes after the results.", "structure": {"cell": {"a": 5.117, "b": 6.815, "c": 7.464, "alpha": 112.7, "beta": 108.53, "gamma": 92.9}, "sites": [["Fr", "2i", 0.0672, 0.1881, 0.3439], ["Co", "2i", 0.316, 0.6036, 0.1198], ["F", "2i", 0.0662, 0.3226, 0.9804], ["F", "2i", 0.291, 0.6385, 0.3748], ["F", "2i", 0.3563, 0.529, 0.8398], ["F", "2i", 0.5147, 0.1215, 0.7924]], "relaxed_in": "r²SCAN+U (U = 2.3 eV on Co)", "starting_structure": "a guess, made by putting other elements into another crystal's structure, with its cell estimated from like compounds, by learned potentials and a fit to DFT's volumes"}, "values": {"refractive_index_at_long_wavelengths": 1.57, "electronic_permittivity": 2.45, "refractive_index_at_589_nm": 1.59, "refractive_index_at_589_nm_by_polarisation": {"at 39° from a": 1.55, "at 22° from c": 1.58, "at 32° from b": 1.63}, "birefringence_at_long_wavelengths": 0.079, "birefringence_at_589_nm": 0.089, "abbe_number": 36, "onset_of_direct_absorption_at_1_per_μm_eV": 4.13, "onset_above_band_gap_eV": 0.04, "onset_of_direct_absorption_at_10_per_μm_eV": 4.87, "direct_absorption_at_589_nm_per_μm": 0, "efficiency_of_an_ideal_solar_cell_0.5_μm_thick_by_direct_absorption_percent": 0.0}, "ground_state": {"method": "r²SCAN+U", "program": "dft", "energy_above_hull_meV_per_atom": 23, "magnetic_order": "antiferromagnetic"}, "notes_on_the_results": {"notes": ["Every transition is moved up by 1.60 eV, which makes the least direct gap 4.09 eV, as in HSE06. That is also its band gap.", "The transition across r²SCAN+U's least direct gap is forbidden or nearly so: its Kane energy 2|p|²/m is under 0.01 eV. No transition at that point up to 3.0 eV higher has a mean Kane energy of 1 eV.", "Some polarisation reaches 1 per μm at 4.12 eV, and at 4.77 eV all of them do, a spread of 0.65 eV. The first polarisation lies at 17° from a and the last at 54° from b, 86° apart. In between, the strongest absorption falls back to 0.26 per μm, at 4.54 eV.", "Up to 11 eV, the mean ε₂, smoothed by 0.1 eV, has 7 peaks, of which the lowest in energy and the most prominent are 0.94 at 5.0 eV, 1.2 at 5.6 eV, 1.4 at 7.2 eV and 1.6 at 7.7 eV.", "The remaining notes are on the crystal's structure and ground state.", "The crystal lies 23 meV per atom above another structure of this formula, one built by analogy with a form of CsFeF₄, in space group P4/nmm."]}, "run_times": {"this_property": ["HSE06 single point with band energies (24 atoms, 8 k-points, bands at 1 k-point, spin-polarised): 26 s on 32 vCPUs (Intel Xeon).", "r²SCAN+U single point with independent-particle optics, 2 runs (24 atoms, 96 k-points, spin-polarised): 1.7 min (1 k-point for the optics, 58 empty bands) and 46 min (108 empty bands, k·p interpolation between the k-points) on 16 vCPUs (Intel Xeon).", "Together these used 13 vCPU-hours."]}}